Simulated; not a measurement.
{"formula": "MgPSe2S", "space_group": "C2/m", "property": "electric field gradients and quadrupole couplings", "method": {"name": "r²SCAN+rVV10", "program": "dft", "known_error": "In our tests on 74 crystals, 83 quadrupole couplings of various elements lay typically 10% from the measured ones, and within 25% four times in five, though small ones can be far off."}, "notes": ["The gradients are for atoms at rest. Vzz is the tensor's principal value of largest size. A coupling is the size of eQVzz/h, for the isotope's tabulated quadrupole moment Q (Stone, IAEA, INDC(NDS)-0833, 2021).", "The remaining notes are on the crystal's structure and ground state.", "The gap in r²SCAN+rVV10 is typically 20 to 30% too narrow, by our tests."], "caution": "Some of these results are doubtful; see the notes after them.", "structure": {"cell": {"a": 6.226, "b": 10.993, "c": 6.979, "beta": 105.9}, "sites": [["Mg", "4g", 0, 0.1645, 0], ["P", "4i", 0.4583, 0, 0.8356], ["Se", "8j", 0.2405, 0.3353, 0.259], ["S", "4i", 0.2449, 0, 0.2342]], "relaxed_in": "r²SCAN+rVV10", "starting_structure": "a calculated one, made by putting other elements into a structure from the Materials Project or the Crystallography Open Database and relaxing it with the learned potential PET-OMat"}, "values": {"sites": {"Mg": {"Vzz_1e21_V_per_m2": -0.21, "asymmetry": 0.14, "Vzz_axis": "at 59° to its shortest bond (to S)", "isotope": "25Mg", "quadrupole_coupling_size_MHz": 1.03, "highest_NQR_line_MHz": 0.309}, "P": {"Vzz_1e21_V_per_m2": 0.31, "asymmetry": 0.88}, "Se": {"Vzz_1e21_V_per_m2": 46.7, "asymmetry": 0.11}, "S": {"Vzz_1e21_V_per_m2": 18.8, "asymmetry": 0.06, "isotope": "33S", "quadrupole_coupling_size_MHz": 31.6, "highest_NQR_line_MHz": 15.8}}}, "ground_state": {"method": "r²SCAN+rVV10", "program": "dft", "energy_above_hull_meV_per_atom": 3, "magnetic_order": "none"}, "notes_on_the_results": {"notes": ["Where the asymmetry is near 1, Vzz's sign and axis say little."]}, "run_times": {"this_property": ["r²SCAN+rVV10 single point with electric field gradients (10 atoms, 180 k-points): 7 s on 16 vCPUs (AMD EPYC)."]}}